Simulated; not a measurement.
{"formula": "Li10N3I", "space_group": "P-6m2", "property": "refractive index and optical absorption", "method": {"name": "r²SCAN by independent particles, moved to HSE06's gap, without excitons, local fields, phonons or spin–orbit coupling", "program": "dft", "known_error": "In our tests on 54 crystals with direct gaps over 1.2 eV, it missed the refractive index measured below the gap by 3% on average, while Abbe numbers were about a quarter too high, and absorption near the edge was often only half the measured."}, "notes": ["If p, d or f levels of I form a band edge, spin–orbit coupling mixes them, which can brighten a weak or forbidden transition, though not one that parity forbids, and can shrink the spread between polarisations.", "The onsets share the error of HSE06's gap. In our tests on 150 semiconductors to which it gave 1 to 4 eV, HSE06 missed the measured gap by 0.3 eV on average, and was up to about 1 eV too narrow in ionic ones.", "The remaining notes are on the crystal's structure and ground state.", "The gap in r²SCAN is typically 20 to 30% too narrow, by our tests."], "caution": "Some of these results are doubtful; see the notes after them.", "structure": {"cell": {"a": 7.428, "c": 3.911}, "sites": [["Li", "1a", 0, 0, 0], ["Li", "3j", 0.1614, 0.8386, 0], ["Li", "3j", 0.5542, 0.4458, 0], ["Li", "3k", 0.8411, 0.1589, 0.5], ["N", "3j", 0.8422, 0.1578, 0], ["I", "1d", "1/3", "2/3", 0.5]], "relaxed_in": "r²SCAN", "starting_structure": "a calculated one, made by putting other elements into a structure from the Materials Project or the Crystallography Open Database and relaxing it with the learned potential PET-OMat"}, "values": {"refractive_index_at_long_wavelengths": 2.13, "electronic_permittivity": 4.56, "refractive_index_at_589_nm": 2.3, "refractive_index_at_589_nm_by_polarisation": {"across c": 2.31, "along c": 2.28}, "birefringence_at_long_wavelengths": 0.003, "birefringence_at_589_nm": 0.031, "abbe_number": null, "onset_of_direct_absorption_at_1_per_μm_eV": 2.95, "onset_above_band_gap_eV": 0.5, "onset_of_direct_absorption_at_10_per_μm_eV": 3.25, "direct_absorption_at_589_nm_per_μm": 0, "efficiency_of_an_ideal_solar_cell_0.5_μm_thick_by_direct_absorption_percent": 4.3}, "ground_state": {"method": "r²SCAN", "program": "dft", "energy_above_hull_meV_per_atom": 0, "magnetic_order": "none"}, "notes_on_the_results": {"notes": ["Every transition is moved up by 0.57 eV, which makes the least direct gap 2.75 eV, as in HSE06. The band gap in HSE06 is 2.44 eV, and without phonons nothing is absorbed between the two.", "The transition across r²SCAN's least direct gap, at A, is forbidden or nearly so: its Kane energy 2|p|²/m is under 0.01 eV. The first transition at that point whose mean Kane energy is 1 eV or more lies 0.19 eV higher.", "Some polarisation reaches 1 per μm at 2.94 eV, and at 3.26 eV all of them do, a spread of 0.32 eV. By axis, it is first reached at 2.94 eV across c and 3.26 eV along c.", "Up to 10 eV, the mean ε₂, smoothed by 0.1 eV, has peaks of 8.0 at 4.7 eV, 3.4 at 7.1 eV, 3.6 at 8.3 eV and 3.9 at 9.6 eV.", "The mean index rises by 0.1634 from 656 to 486 nm, for an Abbe number of 8.0, which doesn't count, since with phonons the crystal would absorb some of that light across its indirect gap.", "Sunlight (AM1.5G) offers 6.9 mA/cm² above the band gap of 2.44 eV, of which a film 500 nm thick on a mirror, with no reflection at its front, absorbs 2.2 by direct transitions. With only the radiative loss of a perfect absorber with that gap, a film's efficiency would be 4.3%. With so indirect a gap a real film also absorbs with a phonon's help, as silicon does, and could be far more efficient."]}, "run_times": {"this_property": ["HSE06 single point with band energies (14 atoms, 54 k-points, bands at 2 k-points): 12 s on 16 vCPUs (AMD EPYC).", "r²SCAN single point with independent-particle optics (14 atoms, 112 k-points, 73 bands, k·p interpolation between the k-points): 18 s on 4 vCPUs (AMD EPYC).", "r²SCAN single point with independent-particle optics (14 atoms, 112 k-points, 1 k-point for the optics, 21 empty bands): 6 s on 4 vCPUs (AMD EPYC).", "Together these used 4.8 vCPU-minutes."]}}